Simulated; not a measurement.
{"formula": "Y3AlN", "space_group": "Pm-3m", "property": "vacancy", "of": {"defect": "N vacancy", "charge": 0}, "method": {"name": "r²SCAN supercell, relaxed in a fixed cell", "program": "dft", "known_error": "In 25 pure metals the vacancy's energy was 0.3 eV from the measured one on average and up to 1.1 eV off; no alloy or metallic compound was checked, and of magnetic compounds only two oxides, whose O vacancies were 0.3 and 0.9 eV too high."}, "notes": ["It is in a supercell of 50 atoms that repeats every 10.7 Å.", "Its cell was run without spin, so no moment was looked for.", "In the compound the chemical potential of N is at most its element's, and wherever it is lower, the vacancy costs less by as much."], "structure": {"cell": {"a": 4.769}, "sites": [["Y", "3c", 0, 0.5, 0.5], ["Al", "1a", 0, 0, 0], ["N", "1b", 0.5, 0.5, 0.5]], "relaxed_in": "r²SCAN", "starting_structure": "a calculated one, made by putting other elements into a structure from the Materials Project or the Crystallography Open Database and relaxing it with the learned potential PET-OMat"}, "values": {"formation_energy_with_its_atom_put_in_its_element_eV": 5.0, "the_same_with_no_atom_moved_eV": 5.13, "element_as": "N₂ molecules", "change_of_net_moment_muB": null}, "ground_state": {"method": "r²SCAN", "program": "dft", "energy_above_hull_meV_per_atom": 0, "magnetic_order": "none"}, "notes_on_the_results": {"notes": ["Relaxing moves the nearest atoms: 6 Y by 0.06 Å outwards.", "A learned potential (PET-OMat) gave DFT its first guess, and found no other low minimum by pushing the atoms around this vacancy."]}, "run_times": {"this_property": ["The learned potential PET-OMat, relaxations of a supercell with a vacancy (49 atoms, 1 defect position): 19 s on 16 vCPUs (Intel Xeon).", "r²SCAN relaxation in a fixed cell, 2 runs (18 k-points, 3 steps): 28 s (50 atoms) and 56 s (49 atoms) on 16 vCPUs (Intel Xeon).", "r²SCAN single point, 2 runs (5 atoms): 6 s (180 k-points) and 72 s (1,500 k-points) on 4 vCPUs (Intel Xeon 6975P-C).", "r²SCAN single point, 2 runs (49 atoms): 24 s (18 k-points) and 3.0 min (150 k-points) on 16 vCPUs (Intel Xeon).", "Together these used 87 vCPU-minutes.", "Its runs, timed or not, include those on the perfect crystal, but not any shared ones behind its element's energy."]}}